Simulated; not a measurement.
{"formula": "Fr2PtSb2", "space_group": "Cmcm", "property": "Mössbauer parameters", "of": {"nucleus": "121Sb"}, "method": {"name": "r²SCAN+rVV10", "program": "dft", "known_error": "In our tests its isomer shifts missed 16 measured ones by 0.5 mm/s on average, and its quadrupole couplings missed 83 measured ones of various elements, three of them Sb's, by 10% in the median."}, "notes": ["The parameters are for atoms at rest. Velocities are for the γ ray of 37.13 keV. The coupling is eQVzz, for the ground level's tabulated quadrupole moment Q of −543 mb (Stone, IAEA, INDC(NDS)-0833, 2021).", "The isomer shift is against InSb, from the density at the nucleus by a straight line that is fitted to the measured shifts of 16 sites. In our tests that line put InSb itself at +0.47 mm/s, and not at zero. How well it ranks similar crystals hasn't been tested.", "Spin–orbit coupling is left out, which can move the gradients at and beside Pt and Sb. In our tests it moved some heavy elements' by next to nothing, and Bi's in Bi₂Se₃ by over half.", "The remaining notes are on the crystal's structure and ground state.", "Nearly all the compounds of Fr from which the hull is built are copies of like elements' compounds, so a missing competing phase is likelier than usual.", "Without spin–orbit coupling, a narrow gap in r²SCAN+rVV10 of a compound of Sb, Te, Hg or Tl can be too wide as well as too narrow."], "structure": {"cell": {"a": 7.619, "b": 15.143, "c": 6.943}, "sites": [["Fr", "4c", 0, 0.199, 0.25], ["Fr", "4c", 0, 0.6046, 0.25], ["Pt", "4a", 0, 0, 0], ["Sb", "8g", 0.184, 0.9039, 0.25]], "relaxed_in": "r²SCAN+rVV10", "starting_structure": "a guess, made by putting other elements into another crystal's structure, with its cell estimated from like compounds, by learned potentials and a fit to DFT's volumes"}, "values": {"sites": {"Sb": {"isomer_shift_mm_per_s": 0.0, "quadrupole_coupling_mm_per_s": -9.84, "Vzz_1e21_V_per_m2": 22.4, "asymmetry": 0.26, "Vzz_axis": "at 72° to its shortest bond (to Pt)"}}}, "ground_state": {"method": "r²SCAN+rVV10", "program": "dft", "energy_above_hull_meV_per_atom": 0, "magnetic_order": "none"}, "notes_on_the_results": {"notes": ["By Löwdin's projections, Sb's valence shell holds 1.74 s and 3.80 p electrons, of which the p orbital along the axis of Vzz holds 1.07 electrons, and the two across it 1.36 each on average. These counts move charge from anions to cations, so they compare only between sites with like neighbours, and to about 0.03 electron. In our tests such counts followed large changes of a gradient, but not always those of about 10%. In a few test crystals an s electron was worth about −19 mm/s of shift, and a p electron +1."]}, "run_times": {"this_property": ["r²SCAN+rVV10 single point with electric field gradients (10 atoms, 90 k-points): 50 s on 4 vCPUs (Intel Xeon).", "r²SCAN+rVV10 single point (10 atoms, 90 k-points): 63 s on 4 vCPUs (Intel Xeon).", "Together these used 7.5 vCPU-minutes."]}}